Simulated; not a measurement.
{"formula": "LaNi2Zn3", "space_group": "P6/mmm", "property": "electric field gradients and quadrupole couplings", "method": {"name": "r²SCAN", "program": "our DFT code", "known_error": "In our tests on 74 crystals, 83 quadrupole couplings of various elements lay typically 10% from the measured ones, and within 25% four times in five, though small ones can be far off."}, "notes": ["The gradients are for atoms at rest. Vzz is the tensor's principal value of largest size. A coupling is the size of eQVzz/h, for the isotope's tabulated quadrupole moment Q (Stone, IAEA, INDC(NDS)-0833, 2021).", "The gradient at Ni is less sure than the known error says. In our repeats of gradients over 0.3 × 10²¹ V/m² that passed our other checks, our DFT code's and VASP's sizes differed by over a quarter at 17 of 48 sites of Ni and 12 of 44 of Ir, against 4% of all others."], "caution": "Some of these results are doubtful; see the notes after them.", "values": {"sites": {"La": {"Vzz_1e21_V_per_m2": 17.6, "asymmetry": 0.0, "Vzz_axis": "along c", "isotope": "139La", "quadrupole_coupling_size_MHz": 87.8, "highest_NQR_line_MHz": 18.8}, "Ni": {"Vzz_1e21_V_per_m2": 2.48, "asymmetry": 0.0, "isotope": "61Ni", "quadrupole_coupling_size_MHz": 9.71, "highest_NQR_line_MHz": 4.86}, "Zn": {"Vzz_1e21_V_per_m2": 5.85, "asymmetry": 0.7, "isotope": "67Zn", "quadrupole_coupling_size_MHz": 17.3, "highest_NQR_line_MHz": 4.8}}}, "structure": {"cell": {"a": 5.266, "c": 4.031}, "sites": [["La", "1a", 0, 0, 0], ["Ni", "2c", "1/3", "2/3", 0], ["Zn", "3g", 0.5, 0, 0.5]], "relaxed_in": "r²SCAN", "starting_structure": "a calculated one from the Materials Project"}, "ground_state": {"method": "r²SCAN", "program": "our DFT code", "energy_above_hull_meV_per_atom": 14, "magnetic_order": "none"}, "notes_on_the_results": {"notes": ["At Ni and Zn, a coarser mesh of k-points may change the gradient by up to a quarter, or by 0.04 × 10²¹ V/m² where it is small.", "The remaining notes are on the crystal's structure and ground state.", "The crystal lies 14 meV per atom above another structure of this formula, one built by analogy with a form of CaNi₂Zn₃, in space group P6/mmm too but with its atoms arranged differently."]}, "run_times": {"this_property": ["Our DFT code, r²SCAN single point with electric field gradients, 2 runs (6 atoms): 24 s (2,304 k-points) and 42 s (5,120 k-points) on 4 vCPUs (AMD EPYC)."]}}